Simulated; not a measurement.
{"title": "The residual resistivity of Ru (hcp) with Al on sites of Ru, 3.1 for each 100 of all its sites", "composition, at.%": {"Ru": 96.9, "Al": 3.1}, "the perfect crystal": "Ru (hcp), P6_3/mmc (194)", "series": ["The residual resistivity of Ru (hcp) with Al on sites of Ru", "The residual resistivity of Ru (hcp) with defects, about 3 for each 100 of all the crystal's sites", "The residual resistivity of metals with Al on sites of the host, about 3 for each 100 of all the crystal's sites"], "method": "The Kubo–Greenwood formula, summed by our own script on the levels and velocities of plane-wave PAW DFT in VASP 6.6.1, in r²SCAN, PBEsol and LDA, all on structures that PBEsol relaxed at 400 eV on 2×2×2 k-points. Each method has one self-consistent run on each cell, on 8 other inequivalent k-points, at 400 eV, with a Gaussian smearing of 0.1 eV and the PBE PAW datasets Al and Ru. The runs have no spin, and no moments were tried. A periodic cell conducts perfectly by itself, so each one's conductivity, as a mean over directions, was summed with an added scattering rate η of 0.1 to 0.5 eV (a Lorentzian's half width), and fitted to 1/(ρ + aη) + cη. The result is the cells' mean ρ, and the extrapolation is our own. The atoms are at rest, so it leaves out phonons, as well as grain boundaries, surfaces, spin–orbit coupling and localisation beyond the cell.", "structures found by": "Three supercells of different shapes each had 192 Ru sites. In each, 6 random Ru atoms were replaced by Al. Each cell was shaken and relaxed on the learned potential PET-MAD, and PBEsol then relaxed its atoms and its cell. The disorder is frozen in, and wasn't annealed. We didn't calculate whether the crystal would hold so much, or would hold it in this form, so a real film may instead have other defects, clusters or a second phase.", "our tests": "We compared about 680 of our results with about 3 defects for each 100 sites, in PBEsol, with the dilute limit by another method and program, which they needn't match exactly. In hosts with ample carriers, about 530 defects with no spin gave a median of 0.99 times that limit, with four fifths between 0.78 and 1.22 times, and all between 0.3 and 2.5. Another 70 weak scatterers, whose limit is under 5 µΩ·cm, gave 0.8 to 2.3 times, and 34 that were run with spin 0.2 to 1.9. In semimetals and other hosts with few carriers, 46 gave 0.1 to 3.3 times. That leaves out the cases that we call unresolved and ten whose guests lay in another place, and no larger amount was compared. The functionals share these errors, so their spread is no bound on them.", "lab check": "This method narrowly passed its lab check on crystals. r²SCAN (or PBEsol, for three with moments) was off by a factor of 1.32 on average, where our limit for passing is 1.35, against the measured residual resistivities of 21 crystals with 2 to 26% of vacancies or solutes. It gave 0.6 to 1.3 times the measured value, but 3.5 times for one nitride whose perfect crystal is unstable. It put in the right order all ten pairs that differ only in amount, and whose measured values differ by over 20%. None had interstitials or exchanged atoms, and none was of NiAl, TiN, Ru, Mo, Rh or Ir.", "results": {"r²SCAN": {"the residual resistivity, in µΩ·cm": 20.0, "the same from each cell alone, µΩ·cm": [17.6, 20.6, 21.7], "the same from η of 0.2 to 0.6 eV, µΩ·cm": 21.0, "the same for the perfect crystal, which should give zero, µΩ·cm": 0.3, "states at the Fermi level, per eV and atom": 0.78, "the perfect crystal's states there": 0.83}, "PBEsol": {"the residual resistivity, in µΩ·cm": 20.2, "the same from each cell alone, µΩ·cm": [18.2, 20.6, 21.8], "the same from η of 0.2 to 0.6 eV, µΩ·cm": 21.2, "the same for the perfect crystal, which should give zero, µΩ·cm": 0.3, "states at the Fermi level, per eV and atom": 0.81, "the perfect crystal's states there": 0.85}, "LDA": {"the residual resistivity, in µΩ·cm": 19.8, "the same from each cell alone, µΩ·cm": [17.5, 20.5, 21.4], "the same from η of 0.2 to 0.6 eV, µΩ·cm": 20.8, "the same for the perfect crystal, which should give zero, µΩ·cm": 0.3, "states at the Fermi level, per eV and atom": 0.81, "the perfect crystal's states there": 0.86}}, "the methods' range, as % of their mean": 2, "the resistivity over the number of defects for each 100 of all the sites, µΩ·cm": {"r²SCAN": 6.4, "PBEsol": 6.5, "LDA": 6.3}, "each element's rough share of the states at the Fermi level within the atoms' spheres, in r²SCAN, %": {"Ru": 100, "Al": 0}, "the relaxed cells, in PBEsol": {"density, g/cm³": 12.4, "the perfect crystal's density, g/cm³": 12.7, "swelling over the perfect crystal with as many sites, % by volume (unsure by 0.5 points or more)": 0.1, "the largest principal strain of any cell against the perfect crystal, at equal volumes, % (unsure by up to 2 points)": 0.2, "rms move of the atoms from their sites, Å": 0.02, "shortest and typical distance from an atom of the first element to the nearest of the second, Å": {"Al–Al": [2.7, 3.71], "Al–Ru": [2.62, 2.64], "Ru–Ru": [2.58, 2.61]}}, "the first cell": {"vectors, Å": [[5.373, -9.306, -8.497], [10.741, 0.001, 8.493], [-5.37, -9.299, 8.491]], "atoms, Å": [["Al", 0.0, -7.76, 1.06], ["Al", 6.71, -8.49, -1.03], ["Al", 6.72, -10.11, -3.21], ["Al", 5.38, -1.55, 3.18], ["Al", 8.05, -3.09, 5.3], ["Al", 1.35, -3.87, -1.06], ["Ru", 1.35, -14.73, 1.07], ["Ru", 2.69, -15.51, 3.17], ["Ru", 0.0, -12.41, 1.05], ["Ru", 1.35, -13.18, 3.18], ["Ru", 0.0, -12.4, 5.29], ["Ru", 1.33, -13.18, 7.42], ["Ru", -1.34, -10.08, 5.31], ["Ru", 0.0, -10.85, 7.44], ["Ru", -2.69, -7.74, 5.31], ["Ru", -1.35, -8.53, 7.43], ["Ru", 2.69, -17.05, 1.04], ["Ru", 4.03, -17.81, 3.18], ["Ru", 4.02, -14.74, 5.3], ["Ru", 5.37, -15.51, 7.42], ["Ru", 2.68, -12.39, 1.06], ["Ru", 4.03, -13.18, 3.18], ["Ru", 2.69, -12.4, 5.32], ["Ru", 4.02, -13.19, 7.42], ["Ru", 1.35, -10.1, 1.06], ["Ru", 2.69, -10.85, 3.18], ["Ru", 1.34, -10.08, 5.31], ["Ru", 2.69, -10.85, 7.42], ["Ru", 1.35, -10.07, 9.52], ["Ru", 2.72, -10.85, 11.64], ["Ru", 1.34, -8.53, 3.21], ["Ru", -0.01, -7.76, 5.3], ["Ru", 1.34, -8.52, 7.42], ["Ru", 0.0, -7.75, 9.54], ["Ru", 1.35, -8.5, 11.67], ["Ru", -1.34, -5.41, 5.31], ["Ru", 0.0, -6.2, 7.44], ["Ru", 4.03, -14.73, 1.06], ["Ru", 5.37, -15.5, 3.18], ["Ru", 2.69, -12.4, -3.2], ["Ru", 4.03, -13.16, -1.06], ["Ru", 6.72, -14.72, 5.3], ["Ru", 8.06, -15.5, 7.42], ["Ru", 5.37, -12.4, 1.07], ["Ru", 6.72, -13.17, 3.17], ["Ru", 5.37, -12.4, 5.3], ["Ru", 6.72, -13.18, 7.44], ["Ru", 5.37, -12.4, 9.54], ["Ru", 6.72, -13.17, 11.69], ["Ru", 4.01, -10.07, -3.19], ["Ru", 5.37, -10.85, -1.04], ["Ru", 4.03, -10.07, 1.06], ["Ru", 5.37, -10.86, 3.19], ["Ru", 4.03, -10.08, 5.29], ["Ru", 5.37, -10.85, 7.44], ["Ru", 4.03, -10.07, 9.54], ["Ru", 5.36, -10.85, 11.67], ["Ru", 2.69, -7.75, -3.2], ["Ru", 4.0, -8.53, -1.07], ["Ru", 2.7, -7.75, 1.07], ["Ru", 4.03, -8.53, 3.2], ["Ru", 2.69, -7.75, 5.32], ["Ru", 4.03, -8.52, 7.43], ["Ru", 2.69, -7.75, 9.55], ["Ru", 4.03, -8.52, 11.67], ["Ru", 8.06, -17.06, 5.31], ["Ru", 9.41, -17.84, 7.44], ["Ru", 1.36, -5.42, 1.08], ["Ru", 2.69, -6.2, 3.19], ["Ru", 1.34, -5.43, 5.32], ["Ru", 2.68, -6.2, 7.43], ["Ru", 6.72, -14.73, 1.06], ["Ru", 8.05, -15.51, 3.18], ["Ru", -0.01, -3.11, 1.09], ["Ru", 1.34, -3.88, 3.17], ["Ru", 5.36, -12.43, -3.19], ["Ru", 6.72, -13.17, -1.08], ["Ru", 9.4, -14.73, 9.55], ["Ru", 0.0, -15.5, 3.17], ["Ru", 8.06, -12.41, 5.31], ["Ru", 9.4, -13.18, 7.42], ["Ru", 8.06, -12.39, 9.55], ["Ru", -1.34, -13.18, 3.17], ["Ru", 6.72, -10.08, 1.09], ["Ru", 8.06, -10.86, 3.2], ["Ru", 6.71, -10.08, 5.31], ["Ru", 8.06, -10.85, 7.43], ["Ru", 6.72, -10.08, 9.57], ["Ru", 8.06, -10.85, 11.67], ["Ru", 6.71, -10.08, 13.81], ["Ru", -2.68, -10.83, 7.42], ["Ru", 5.37, -7.76, -3.21], ["Ru", 5.35, -7.75, 1.11], ["Ru", 6.71, -8.53, 3.16], ["Ru", 5.37, -7.74, 5.31], ["Ru", 6.71, -8.53, 7.41], ["Ru", 5.39, -7.75, 9.56], ["Ru", 6.71, -8.52, 11.67], ["Ru", 5.36, -7.76, 13.79], ["Ru", -4.03, -8.52, 7.44], ["Ru", 4.03, -5.45, -3.19], ["Ru", 5.37, -6.18, -1.06], ["Ru", 4.02, -5.43, 1.06], ["Ru", 5.37, -6.19, 3.19], ["Ru", 4.02, -5.41, 5.31], ["Ru", 5.36, -6.2, 7.44], ["Ru", 4.02, -5.42, 9.55], ["Ru", 5.37, -6.2, 11.68], ["Ru", 9.4, -14.73, 5.3], ["Ru", 10.74, -15.5, 7.42], ["Ru", -2.69, -12.4, 5.28], ["Ru", 4.05, -3.9, -1.08], ["Ru", 2.69, -3.12, 1.09], ["Ru", 4.02, -3.89, 3.19], ["Ru", 2.7, -3.14, 5.3], ["Ru", 4.02, -3.87, 7.45], ["Ru", 8.06, -12.41, 1.06], ["Ru", 9.4, -13.18, 3.18], ["Ru", 1.34, -0.77, 1.07], ["Ru", 2.69, -1.56, 3.16], ["Ru", 8.06, -10.85, -1.03], ["Ru", 0.0, -17.05, 1.05], ["Ru", 6.72, -8.53, -5.34], ["Ru", 10.74, -12.4, 5.31], ["Ru", 1.34, -13.18, -1.06], ["Ru", 9.4, -10.08, 1.05], ["Ru", 10.74, -10.85, 3.18], ["Ru", 9.4, -10.08, 5.3], ["Ru", 10.74, -10.85, 7.43], ["Ru", 9.4, -10.09, 9.54], ["Ru", 0.0, -10.85, 3.19], ["Ru", 8.06, -7.75, -3.21], ["Ru", 9.42, -8.54, -1.06], ["Ru", 8.07, -7.74, 1.1], ["Ru", 9.41, -8.53, 3.19], ["Ru", 8.05, -7.75, 5.29], ["Ru", 9.4, -8.52, 7.4], ["Ru", 8.04, -7.74, 9.55], ["Ru", -1.35, -8.53, 3.21], ["Ru", 1.35, -14.74, 5.3], ["Ru", 8.07, -6.17, -1.05], ["Ru", 6.72, -5.44, 1.05], ["Ru", 8.05, -6.18, 3.2], ["Ru", 6.71, -5.45, 5.31], ["Ru", 8.06, -6.2, 7.43], ["Ru", 6.71, -5.43, 9.56], ["Ru", 8.06, -6.2, 11.67], ["Ru", 12.09, -14.73, 5.3], ["Ru", 2.69, -15.5, -1.08], ["Ru", 5.37, -3.1, 1.03], ["Ru", 6.73, -3.91, 3.14], ["Ru", 5.34, -3.1, 5.34], ["Ru", 6.73, -3.89, 7.46], ["Ru", 10.74, -12.4, 1.06], ["Ru", 12.08, -13.18, 3.19], ["Ru", -1.34, -10.08, 9.52], ["Ru", 9.42, -10.07, -3.17], ["Ru", 10.74, -10.85, -1.08], ["Ru", 12.1, -10.09, 5.3], ["Ru", 2.69, -10.85, -1.06], ["Ru", 10.74, -7.76, 1.07], ["Ru", 12.08, -8.53, 3.18], ["Ru", 10.74, -7.74, 5.32], ["Ru", 1.36, -8.53, -1.1], ["Ru", 9.4, -5.43, 1.06], ["Ru", 10.74, -6.21, 3.17], ["Ru", 9.4, -5.45, 5.3], ["Ru", 10.72, -6.21, 7.41], ["Ru", 9.38, -5.41, 9.56], ["Ru", 0.0, -6.2, 3.22], ["Ru", 2.69, -12.4, 9.57], ["Ru", 9.4, -3.88, 3.15], ["Ru", 9.38, -3.88, 7.44], ["Ru", 8.06, -3.11, 9.54], ["Ru", -1.35, -3.88, 3.19], ["Ru", 6.69, -0.75, 5.34], ["Ru", 8.06, -1.54, 7.46], ["Ru", 12.08, -10.08, 1.06], ["Ru", 13.43, -10.86, 3.18], ["Ru", 5.38, -17.07, 5.3], ["Ru", 12.08, -8.52, -1.06], ["Ru", 13.43, -7.75, 1.06], ["Ru", 4.03, -8.53, -5.31], ["Ru", 6.72, -14.73, 9.55], ["Ru", 13.43, -6.2, 3.18], ["Ru", 12.08, -5.43, 5.27], ["Ru", 2.71, -6.22, -1.06], ["Ru", 10.75, -3.09, 5.29], ["Ru", 4.04, -10.06, 13.79], ["Ru", 10.73, -1.52, 7.43], ["Ru", 14.77, -10.07, 1.06], ["Ru", 5.37, -10.85, -5.35]]}, "run_times": ["relaxations with the learned potential PET-MAD, and not DFT, 4 runs (192 atoms): 30 to 36 s each on 4 vCPUs (AMD EPYC).", "PBEsol relaxation, in VASP, 4 runs (192 atoms): 1,174 to 2,567 s each on 32 vCPUs (AMD EPYC).", "r²SCAN single point with optical matrix elements, in VASP, 6 runs (192 atoms): 1,785 to 3,839 s each on 32 vCPUs (AMD EPYC, Intel Xeon).", "PBEsol single point with optical matrix elements, in VASP, 6 runs (192 atoms): 1,512 to 2,406 s each on 32 vCPUs (AMD EPYC, Intel Xeon).", "LDA single point with optical matrix elements, in VASP, 6 runs (192 atoms): 1,698 to 3,692 s each on 32 vCPUs (AMD EPYC)."]}